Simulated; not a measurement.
{"formula": "Pb2VO2F5", "space_group": "P-1", "property": "Seebeck coefficient against doping and temperature", "of": {"carriers": "electrons"}, "method": {"name": "Boltzmann equation at a constant relaxation time, on r²SCAN's bands with spin–orbit coupling", "program": "The DFT code and BoltzTraP2 26.3.1", "known_error": "In our only tests with gaps over 1 eV in r²SCAN, on three oxides and TiCoSb, whose gaps reach 2.2 eV, it fell short of all 14 measured coefficients, typically by a third."}, "notes": ["BoltzTraP2 interpolated the bands from 92 k-points that symmetry leaves distinct, and misses further points near the edges by about 1 meV.", "Each mass is that of one parabolic band with as many electrons and the same conductivity or Seebeck coefficient.", "The values without an axis are for grains of all orientations side by side. In so low a symmetry the axes are the conductivity's principal ones, which are found anew at each doping and temperature.", "While one sign of carrier conducts, the coefficient depends on how the relaxation time changes with energy, and not on its length. The second set of values has scattering in proportion to the density of states, which in doped crystals missed measurements by more, nearly always falling short, and sometimes had the wrong sign.", "The highest power factor is sought among the dopings of 10¹⁷ to 10²¹ per cm³ that give the coefficient the carriers' own sign, and leave the Fermi level within 0.5 eV of the gap.", "Doping only moves the Fermi level in the static crystal's bands, which is crude at 10²¹ per cm³. Phonon drag and polarons are left out, and whether the crystal can be so doped or so heated isn't calculated.", "The remaining notes are on the crystal's structure and ground state.", "In our tests on thirteen oxides of pentavalent V, the gap in r²SCAN was from 13% narrower than the measured one to 30% wider, and more often wider."], "caution": "Some of these results are doubtful; see the notes after them.", "values": {"net_doping_per_cm3": [1e+18, 1e+19, 1e+20, 1e+21], "seebeck_coefficient_microvolt_per_K": {"300 K": [-704, -506, -308, -116], "600 K": [-758, -560, -361, -161], "900 K": [-787, -589, -390, -190]}, "seebeck_coefficient_with_scattering_by_density_of_states_microvolt_per_K": {"300 K": [-663, -464, -267, -76], "600 K": [-727, -529, -330, -132], "900 K": [-763, -565, -366, -167]}, "seebeck_coefficient_by_axis_microvolt_per_K": {"best conducting": {"300 K": [-704, -506, -308, -117], "600 K": [-757, -559, -360, -160], "900 K": [-784, -585, -387, -186]}, "second": {"300 K": [-696, -498, -300, -109], "600 K": [-753, -554, -356, -157], "900 K": [-783, -585, -386, -186]}, "third": {"300 K": [-723, -525, -326, -122], "600 K": [-772, -574, -375, -176], "900 K": [-809, -611, -412, -215]}}, "conductivity_over_relaxation_time_1e18_per_ohm_m_s": {"300 K": [0.0052, 0.052, 0.51, 4.2], "600 K": [0.0031, 0.031, 0.3, 2.6], "900 K": [0.002, 0.02, 0.2, 1.8]}, "conductivity_over_relaxation_time_by_axis_1e18_per_ohm_m_s": {"best conducting": {"300 K": [0.0097, 0.097, 0.95, 7.9], "600 K": [0.0057, 0.057, 0.56, 4.8], "900 K": [0.0037, 0.037, 0.37, 3.2]}, "second": {"300 K": [0.0042, 0.042, 0.41, 3.3], "600 K": [0.0024, 0.024, 0.23, 2.0], "900 K": [0.0015, 0.015, 0.15, 1.3]}, "third": {"300 K": [0.0016, 0.016, 0.16, 1.5], "600 K": [0.0011, 0.011, 0.11, 0.95], "900 K": [0.00078, 0.0078, 0.077, 0.7]}}, "fermi_level_above_the_conduction_band_bottom_eV": {"300 K": [-0.16, -0.1, -0.04, 0.04], "600 K": [-0.38, -0.25, -0.14, 0.0], "900 K": [-0.61, -0.43, -0.25, -0.06]}, "conductivity_mass_in_electron_masses": {"300 K": [5.4, 5.4, 5.5, 6.7], "600 K": [9.2, 9.2, 9.3, 11], "900 K": [14, 14, 14, 16]}, "seebeck_mass_in_electron_masses": {"300 K": [5.1, 5.1, 5.0, 4.3], "600 K": [3.9, 3.9, 3.8, 3.4], "900 K": [3.2, 3.2, 3.2, 2.9]}, "highest_power_factor_over_relaxation_time_1e10_W_per_m_K2_s": {"300 K": 7.0, "600 K": 7.1, "900 K": 6.3}, "doping_at_that_power_factor_per_cm3": {"300 K": 4e+20, "600 K": 7e+20, "900 K": 9e+20}, "seebeck_coefficient_at_that_power_factor_microvolt_per_K": {"300 K": -185, "600 K": -198, "900 K": -200}, "gap_of_these_bands_eV": 2.77}, "structure": {"cell": {"a": 5.738, "b": 7.319, "c": 8.232, "alpha": 100.53, "beta": 109.45, "gamma": 109.98}, "sites": [["Pb", "2i", 0.0133, 0.241, 0.3899], ["Pb", "2i", 0.2976, 0.7892, 0.2382], ["V", "2i", 0.3907, 0.3091, 0.0929], ["O", "2i", 0.0855, 0.2336, 0.0904], ["O", "2i", 0.4697, 0.8236, 0.8021], ["F", "2i", 0.1405, 0.5981, 0.4105], ["F", "2i", 0.2678, 0.015, 0.4959], ["F", "2i", 0.2715, 0.149, 0.851], ["F", "2i", 0.2863, 0.5225, 0.9563], ["F", "2i", 0.452, 0.4489, 0.703]], "relaxed_in": "r²SCAN", "starting_structure": "a measured one from the Crystallography Open Database"}, "ground_state": {"method": "r²SCAN", "program": "dft", "energy_above_hull_meV_per_atom": 0, "magnetic_order": "none"}, "notes_on_the_results": {"notes": ["The electrons are so heavy that they may hop rather than move in bands, which the calculation assumes.", "The bands have a gap of 2.77 eV, against a gap of 2.80 eV without spin–orbit coupling.", "Within 0.3 eV of their bottom, the conduction bands have minima at Γ (one valley) and at the zone-boundary point k = (0.5, 0, −0.5) (one valley, 0.14 eV higher). Here k is in the reciprocal axes of the conventional cell. Valleys with a barrier of under 15 meV between them count as one."]}, "run_times": {"this_property": ["r²SCAN+SOC single point with band energies, 2 runs (20 atoms, 36 k-points): 27 s (bands at 47 k-points) and 47 s (bands at 85 k-points) on 16 vCPUs (AMD EPYC).", "BoltzTraP2, band interpolation and Boltzmann transport (20 atoms, 11 bands, 92 irreducible k-points): 4 s on 4 vCPUs (AMD EPYC).", "BoltzTraP2, band interpolation and search for valleys (20 atoms, 11 bands, 92 irreducible k-points): 2 s on 4 vCPUs (AMD EPYC).", "Together these used 20 vCPU-minutes."]}}